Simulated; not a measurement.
{"formula": "Hf3Ti2Sb3", "space_group": "P6_3/mcm", "property": "relaxed structure and formation energy", "method": {"name": "r²SCAN", "program": "dft", "known_error": "On compounds other than oxides and halides in our tests, it missed measured formation enthalpies by 0.06 eV per atom and volumes by 1.6% on average. Its competing phases and elements may have used any of our builds. Put on one zero, their energies agreed within 0.13 meV per atom in nine of ten, but about one magnetic run in fifty ended in another state."}, "notes": ["A learned potential took the relaxation's first steps, and DFT finished it. No distortion of lower symmetry was looked for, except any that an order of spins or orbitals brings, so the crystal may be unstable against one.", "The values with spin–orbit coupling rest on a further run, with no atom moved. All the others leave it out.", "The hull is built from a list of measured and predicted phases of these elements, in the same method. Most of those were relaxed by a learned potential and then loosely by DFT, which in a few left the potential's cell as it was.", "In our tests the cohesive energies of 22 transition metals missed by 0.4 eV per atom on average, and a compound carries its elements' errors in proportion.", "The states at the Fermi level are averaged over about 0.1 eV.", "The formation energy is relative to hcp Hf, ω-Ti (lower in r²SCAN than its usual form) and rhombohedral Sb.", "Our list of phases has no other structure of this formula, so none was compared."], "caution": "Some of these results are doubtful; see the notes after them.", "values": {"formation_energy_eV_per_atom": -0.569, "energy_above_hull_meV_per_atom": 29, "cohesive_energy_eV_per_atom": 5.08, "band_gap_eV": 0.0, "states_at_fermi_level_per_eV_per_atom": 0.8, "unenhanced_sommerfeld_coefficient_mJ_per_K2_per_mol_of_atoms": 1.89, "density_g_per_cm3": 10.25, "volume_Å3_per_atom": 20.17, "magnetic_order": "none", "list_of_orders": [{"order": "spins opposed in all of the Ti–Ti pairs at 2.76 Å (0.3 μB on Ti)", "energy_meV_per_magnetic_atom": -0.9}, {"order": "no moments", "energy_meV_per_magnetic_atom": 0}], "formation_energy_with_spin_orbit_eV_per_atom": -0.572, "band_gap_with_spin_orbit_eV": 0.0, "states_at_fermi_level_with_spin_orbit_per_eV_per_atom": 0.79, "dimensions_of_bonding": 3, "is_polar": false, "nearest_neighbours_Å": {"Ti–Ti": 2.76, "Hf–Sb": 2.85}, "neighbours": {"Hf": "5 Sb (2 at 2.85, 1 at 2.99 and 2 at 3.06 Å), 6 Hf (4 at 3.38 and 2 at 3.39 Å) and 4 Ti at 3.49 Å", "Ti": "2 Ti at 2.76 Å, 6 Sb at 2.87 Å and 6 Hf at 3.49 Å", "Sb": "5 Hf (2 at 2.85, 1 at 2.99 and 2 at 3.06 Å), 4 Ti at 2.87 Å and 2 Sb at 3.22 Å"}, "lowest_mixture_of_other_formulas": [{"formula": "HfTiSb", "space_group": "Pnma", "share_of_atoms": 0.75, "formation_energy_eV_per_atom": -0.589, "structure_is_from": "OQMD"}, {"formula": "HfSb", "space_group": "Cmcm", "share_of_atoms": 0.25, "formation_energy_eV_per_atom": -0.624, "structure_is_from": "the Materials Project"}], "energy_above_that_mixture_meV_per_atom": 29}, "structure": {"cell": {"a": 8.219, "c": 5.516}, "sites": [["Hf", "6g", 0.238, 0, 0.25], ["Ti", "4d", "1/3", "2/3", 0], ["Sb", "6g", 0.6016, 0, 0.25]], "relaxed_in": "r²SCAN", "before_relaxation": {"source": "a calculated one from the Alexandria database", "space_group": "P6_3/mcm", "cell": {"a": 8.248, "c": 5.535}, "sites": [["Hf", "6g", 0.2344, 0, 0.25], ["Ti", "4d", "1/3", "2/3", 0], ["Sb", "6g", 0.6, 0, 0.25]]}}, "notes_on_the_results": {"notes": ["The relaxed crystal is itself among the listed phases, one from Alexandria.", "This is the lowest state found from eight collinear starts. The list's distances and energies, per Ti, are from rougher runs with fewer k-points, on the structure relaxed from parallel spins. The differences below zero are too small for those runs to tell, and the lowest had no final run."]}, "run_times": {"relaxation_and_ground_state": ["The learned potential PET-MAD, first guess at the structure, which DFT may not use (16 atoms): 10 s on 4 vCPUs (AMD EPYC).", "r²SCAN single point, 9 runs (16 atoms): from 11 s (175 k-points, light settings) to 35 s (175 k-points, spin-polarised, light settings) on 4 vCPUs (AMD EPYC), summing to 3.4 min.", "r²SCAN single point, 4 runs (spin-polarised, light settings): from 34 s (16 atoms, 175 k-points) to 1.8 min (32 atoms, 100 k-points) on 16 vCPUs (AMD EPYC), summing to 4.5 min.", "r²SCAN relaxation, 2 runs (16 atoms, 175 k-points, spin-polarised, 7 steps): 54 to 68 s each on 16 vCPUs (AMD EPYC).", "r²SCAN single point with band energies (16 atoms, 175 k-points, bands at 78 k-points): 13 s on 16 vCPUs (AMD EPYC).", "r²SCAN single point with density of states (16 atoms, 96 k-points, 768-point k-mesh for the density of states): 12 s on 16 vCPUs (AMD EPYC).", "r²SCAN+SOC single point with density of states (16 atoms, 96 k-points, 768-point k-mesh for the density of states): 50 s on 16 vCPUs (AMD EPYC).", "Together these used 2.3 vCPU-hours."]}}